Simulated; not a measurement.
{"formula": "AgTaO3", "space_group": "R3c", "property": "large polarons", "method": {"name": "r²SCAN, by Fröhlich's model and Feynman's solution of it, from the band masses, the Born charges and the vibrations at Γ", "program": "dft", "known_error": "In our tests on six simple semiconductors and halides, the electrons' coupling lay within 20% of the value that follows from measurements in five (listed by Devreese, arXiv:cond-mat/0004497) and was half of it in CuCl (whose measured phonon we took from memory), and holes, edges of d or f bands and compounds of Pb, Bi or Po weren't tested."}, "notes": ["Spin–orbit coupling is left out. Where an edge is made of the levels of Ta, other than s levels, it can change that carrier's mass severalfold, and the other values change with the mass.", "Masses are in electron masses, at the polar phonons' energy from each band edge, and α is the Fröhlich coupling. The model leaves out short-range forces, which can trap a carrier whatever its α.", "Here k is in the reciprocal vectors of the cell that is given.", "The remaining notes are on the crystal's structure and ground state.", "The crystal's structure is within 0.1 Å of space group R-3c.", "r²SCAN puts Cu's and Ag's filled d levels too high, so such a compound's gap is typically 0.8 to 1.5 eV too narrow, and can close."], "caution": "Some of these results are doubtful; see the notes after them.", "structure": {"cell": {"a": 5.522, "c": 13.766}, "sites": [["Ag", "6a", 0, 0, 0], ["Ta", "6a", 0, 0, 0.2511], ["O", "18b", -0.0006, 0.4417, 0.4982]], "relaxed_in": "r²SCAN", "starting_structure": "a measured one from the Crystallography Open Database"}, "values": {"electron_frohlich_coupling": 1.81, "electron_polaron_binding_meV": 141, "electron_polaron_mass_m_e": 0.8, "hole_frohlich_coupling": null, "hole_polaron_binding_meV": null, "hole_polaron_mass_m_e": null, "mean_longitudinal_polar_phonon_meV": 76}, "ground_state": {"method": "r²SCAN", "program": "dft", "energy_above_hull_meV_per_atom": 0, "magnetic_order": "none"}, "notes_on_the_results": {"notes": ["ε∞ is 5.91 and ε₀ is too large to be sure of, and 1/ε∞ − 1/ε₀, as a mean over directions, is 0.167. The longitudinal polar modes that screen most lie between 48 and 95 meV.", "Electrons, at the zone-boundary point k = (0, 0.5, 1): the conductivity mass is 0.51, and α uses ⟨√m⟩² = 0.64. Summed over the polar modes, α is 1.81, and with a mean phonon of 76 meV the length √(ħ/2mω) is 8.9 Å. The polaron is bound by 141 meV, and its mass is 0.80. With the band's anisotropy, the coupling adds to the polaron's mass, to first order, as α = 2.32 would in a round band. By direction and band, the masses run from about 0.32 to 5.4 or more, so one mass stands for them only roughly.", "Holes, at a point near k = (0.53, 0, 0.11): the conductivity mass is 3.0, and α uses ⟨√m⟩² = 2.8. Summed over the polar modes, α is 3.78, and with a mean phonon of 76 meV the length √(ħ/2mω) is 4.2 Å. The polaron is bound by 304 meV, and its mass is 8.1. With the band's anisotropy, the coupling adds to the polaron's mass, to first order, as α = 4.33 would in a round band. By direction and band, the masses run from about 1.9 to 12 or more, so one mass stands for them only roughly. So heavy a carrier, with so short a length, may really be a small polaron, which this model doesn't describe. The band is no ellipsoid, and by a rough estimate its warping could change the polaron's mass by a tenth to a fifth. None of these numbers for the holes counts as a value, since in r²SCAN another valley at a point near k = (0, 0.54, 0.5), or a flat stretch of the band, lies within 0.05 eV of their edge, and the model leaves that out.", "Each band within 0.12 eV of an edge is calculated out to 0.4 Å⁻¹ from it, and interpolated smoothly between the calculated directions. The conductivity mass is from the carriers' mean squared speed in those bands, by Boltzmann's weights. Their kT is set to two fifths of the phonons' energy, so that a parabolic band's current would be carried at that energy.", "For the coupling and the range of masses, a band is taken as a parabola in each direction, which understates α and the polaron's mass where it flattens further out. Where it doesn't reach the phonons' energy, the parabola is fitted where it comes nearest to that, and is rough. In the coupling, a split-off band counts by its Boltzmann factor at 300 K, or is left out if it's over 0.04 eV away and flat in some direction. A polaron's mass is the conductivity mass times the factor that Feynman's whole solution gives for the ellipsoid that best fits its band."]}, "run_times": {"this_property": ["r²SCAN DFPT Γ-point phonons, permittivity and Born charges with their ground state (10 atoms, 5×5×5 k-mesh, further k-points of its own for the field's response): 41 s on 16 vCPUs (Intel Xeon).", "r²SCAN DFPT Γ-point phonons with their ground state (10 atoms, 8×8×8 k-mesh): 35 s on 16 vCPUs (AMD EPYC).", "r²SCAN single point with band energies (10 atoms, 4×4×4 k-mesh, bands at 98 k-points): 21 s on 4 vCPUs (Intel Xeon).", "r²SCAN single point with band energies (10 atoms, 4×4×4 k-mesh, bands at 197 k-points): 13 s on 16 vCPUs (Intel Xeon).", "r²SCAN single point with band energies, 4 runs (10 atoms, 4×4×4 k-mesh): from 4 s (bands at 1 k-point) to 5 s (bands at 18 k-points) on 4 vCPUs (AMD EPYC), summing to 18 s.", "Together these used 26 vCPU-minutes."]}}